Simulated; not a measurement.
{"material": "amorphous HfTiO₄ on Si", "family": "amorphous insulators on silicon, germanium and other cubic channels", "design": {"channel": "Si", "host": "Ti", "guest": "Hf", "share": 0.5, "nitrogen": 0}, "what": "one periodic stack of amorphous HfTiO₄ and Si(001), with two interfaces", "formula": "Hf19Ti19O92Si88", "method": "A stack is periodic, with two abrupt interfaces on Si(001), and has no native oxide, interlayer, hydrogen or fixed charge. The insulator has just enough extra anions to take the electrons of the faces' cut bonds. The insulator was melted and quenched between the faces by the learned potential PET-MAD, with every mass set to 25 u, under restraints that keep the channel whole, its back bonds free of anions, the anions apart and the film unpolarised. Then r²SCAN relaxed it for up to about eight steps at one k-point, with the channel's inner planes held, and lined up the two sides by the potentials at their atoms. The insulator's edges are medians over 6 cells of the glass alone, which PET-MAD quenched and r²SCAN relaxed. They are from PBE0 with 1/ε∞ of exact exchange, in one snapshot of PET-MAD's zero-point and 300 K vibrations. The channel's edges are HSE06's at r²SCAN's lattice, with the valence edge raised as spin–orbit coupling raises r²SCAN's. The code is our DFT code, but for the channel's lattice and spin–orbit shift and the glass's ε∞, which are VASP's.", "check_against_measurements": {"summary": "This method failed its check, against internal photoemission from one group on 12 channels and photoemission from seven groups on silicon. Between channels, a change in the insulator's conduction edge over the channel's valence edge was 0.68 eV off (root mean square), where 0.5 was allowed and predicting no change gives 0.70. A change of insulator was 0.69 eV off for electrons, against 0.64, and 0.87 for holes, against 0.92. Without silica, both were about twice as far off as predicting no change. Against internal photoemission, the conduction edges of insulators other than silica lay 0.5 eV too low on silicon, on average, and 0.5 eV too high on germanium. Barriers for holes were 0.7 eV too high on average, and Al₂O₃'s and HfO₂'s on silicon 0.9 to 2.3 eV too high. Nine of the alloy channels weren't compared, SiGe among them. The channel's gap, which the barrier for electrons subtracts, is unchecked, as are the density, the permittivity and the bonds.", "properties": {}}, "caveats": ["The potential feels no long-range field, and it sets where the ions near the interface end up, and so the interface's dipole. Melting eight pairs again in r²SCAN moved their mean barriers by up to 0.7 eV, and the standard errors leave that out.", "A stack has a gap if r²SCAN gives it over 0.3 eV at its one k-point. The others are averaged in, and the mean is unsound if they are the majority.", "By our own rule, a cell is partly crystallised if its cations' strongest Bragg peak is over half a perfect crystal's. Glassy ones have 0.15 to 0.4 of it, and some lie between.", "The hybrid's gaps of these glasses can miss those of real films by about 2 eV either way. Silica's is 9.9 eV against a measured 8.9 (Afanas'ev and Stesmans, 2000)."], "against_photoemission": "This very pair wasn't compared. In the check's Al₂Hf₂O₇ on Si, the insulator's conduction edge over the channel's valence edge is 0.76 eV below one group's measured value, and the barrier for holes is 1.77 eV above one group's measured value. In the check's HfO₂ on Si, the insulator's conduction edge over the channel's valence edge is 0.65 eV below the median of 3 series of measurements (whose values span 0.1 eV), and the barrier for holes is 1.12 eV above the median of 6 series of measurements (whose values span 0.6 eV). In the check's Hf₀.₇Si₀.₃O₂ on Si, the insulator's conduction edge over the channel's valence edge is 0.37 eV below the median of 2 series of measurements (whose values span 0.5 eV), and the barrier for holes is 1.20 eV above the median of 2 series of measurements (whose values span 0.6 eV). In the check's Hf₀.₉Si₀.₁O₂ on Si, the insulator's conduction edge over the channel's valence edge is 0.25 eV below one group's measured value, and the barrier for holes is 0.63 eV above one group's measured value. In the check's TiO₂ on Si, the barrier for holes is 1.13 eV above one group's measured value. This design may miss by another amount.", "this_stack": {"electron_barrier_ev": null, "hole_barrier_ev": null, "r2scan_gap_at_one_k_point_ev": 0.197}, "mean_of_all_stacks": {"electron_barrier_ev": null, "hole_barrier_ev": null, "percent_with_a_gap": 40.0}, "partly_crystallised": false, "strongest_bragg_peak_of_the_cations": 0.21, "mean_atom_of_the_channel_faces": {"bonds_to_insulator_anions": 2.0, "bonds_to_insulator_cations": 0.0, "bonds_along_the_face": 0.0, "share_with_under_four_bonds": 0.0}, "largest_force_left_ev_angstrom": 0.139, "quench_ps": 14.4, "structure_from_learned_potential": {"lattice_angstrom": [[10.88, 0.0, 0.0], [0.0, 10.88, 0.0], [0.0, 0.0, 30.694]], "sites_fractional": [["Si", 0.0223, 0.0111, 0.4396], ["Si", 0.223, 0.2227, 0.4399], ["Si", 0.0503, 0.541, 0.4455], ["Si", 0.2474, 0.7438, 0.4309], ["Si", 0.4435, 0.9483, 0.4472], ["Si", 0.7496, 0.2333, 0.4543], ["Si", 0.515, 0.5151, 0.4492], ["Si", 0.7115, 0.7338, 0.4485], ["Si", 0.1258, 0.3793, 0.3992], ["Si", 0.3693, 0.112, 0.4006], ["Si", 0.1205, 0.874, 0.3923], ["Si", 0.3823, 0.6127, 0.3964], ["Si", 0.625, 0.3649, 0.4068], ["Si", 0.8721, 0.1253, 0.4016], ["Si", 0.6093, 0.87, 0.4012], ["Si", 0.875, 0.6292, 0.4071], ["Si", 0.9965, 0.2514, 0.3558], ["Si", 0.2497, 0.9991, 0.352], ["Si", 0.9897, 0.7447, 0.3546], ["Si", 0.2507, 0.4957, 0.3533], ["Si", 0.4995, 0.2461, 0.3582], ["Si", 0.7443, 0.9981, 0.3575], ["Si", 0.4982, 0.7469, 0.3533], ["Si", 0.7508, 0.4962, 0.3599], ["Si", 0.125, 0.125, 0.3101], ["Si", 0.375, 0.375, 0.3101], ["Si", 0.125, 0.625, 0.3101], ["Si", 0.375, 0.875, 0.3101], ["Si", 0.625, 0.125, 0.3101], ["Si", 0.875, 0.375, 0.3101], ["Si", 0.625, 0.625, 0.3101], ["Si", 0.875, 0.875, 0.3101], ["Si", 0.0, 0.0, 0.2658], ["Si", 0.25, 0.25, 0.2658], ["Si", 0.0, 0.5, 0.2658], ["Si", 0.25, 0.75, 0.2658], ["Si", 0.5, 0.0, 0.2658], ["Si", 0.75, 0.25, 0.2658], ["Si", 0.5, 0.5, 0.2658], ["Si", 0.75, 0.75, 0.2658], ["Si", 0.125, 0.375, 0.2215], ["Si", 0.375, 0.125, 0.2215], ["Si", 0.125, 0.875, 0.2215], ["Si", 0.375, 0.625, 0.2215], ["Si", 0.625, 0.375, 0.2215], ["Si", 0.875, 0.125, 0.2215], ["Si", 0.625, 0.875, 0.2215], ["Si", 0.875, 0.625, 0.2215], ["Si", 0.0, 0.25, 0.1772], ["Si", 0.25, 0.0, 0.1772], ["Si", 0.0, 0.75, 0.1772], ["Si", 0.25, 0.5, 0.1772], ["Si", 0.5, 0.25, 0.1772], ["Si", 0.75, 0.0, 0.1772], ["Si", 0.5, 0.75, 0.1772], ["Si", 0.75, 0.5, 0.1772], ["Si", 0.125, 0.125, 0.1329], ["Si", 0.375, 0.375, 0.1329], ["Si", 0.125, 0.625, 0.1329], ["Si", 0.375, 0.875, 0.1329], ["Si", 0.625, 0.125, 0.1329], ["Si", 0.875, 0.375, 0.1329], ["Si", 0.625, 0.625, 0.1329], ["Si", 0.875, 0.875, 0.1329], ["Si", 0.9963, 0.0052, 0.0881], ["Si", 0.2528, 0.2487, 0.0915], ["Si", 0.9972, 0.5036, 0.0885], ["Si", 0.2489, 0.7518, 0.0871], ["Si", 0.5004, 0.9995, 0.0885], ["Si", 0.7495, 0.2527, 0.087], ["Si", 0.4995, 0.5027, 0.0876], ["Si", 0.7504, 0.7492, 0.0891], ["Si", 0.1321, 0.3783, 0.0501], ["Si", 0.376, 0.1279, 0.0462], ["Si", 0.1235, 0.8814, 0.0442], ["Si", 0.3755, 0.6292, 0.0422], ["Si", 0.6296, 0.3822, 0.0423], ["Si", 0.875, 0.1329, 0.0412], ["Si", 0.6273, 0.8751, 0.0452], ["Si", 0.8736, 0.6275, 0.0429], ["Si", 0.0299, 0.247, 0.0032], ["Si", 0.227, 0.0318, 0.0023], ["Si", 0.9776, 0.7768, 0.0014], ["Si", 0.2705, 0.4751, 0.0026], ["Si", 0.4815, 0.2722, 0.003], ["Si", 0.7685, 0.9803, 0.0006], ["Si", 0.5214, 0.7369, 0.9993], ["Si", 0.73, 0.5293, 0.9956], ["O", 0.3909, 0.4018, 0.7825], ["Ti", 0.1014, 0.2531, 0.5904], ["Ti", 0.8986, 0.4301, 0.5263], ["O", 0.1533, 0.6491, 0.4573], ["Hf", 0.6825, 0.9735, 0.5206], ["Hf", 0.0629, 0.2601, 0.8364], ["O", 0.2848, 0.2716, 0.4838], ["O", 0.5342, 0.757, 0.6535], ["O", 0.8305, 0.0147, 0.555], ["Hf", 0.388, 0.1105, 0.8337], ["Ti", 0.1041, 0.4124, 0.9179], ["O", 0.7129, 0.2312, 0.5848], ["O", 0.2368, 0.7622, 0.9032], ["O", 0.6126, 0.3807, 0.647], ["O", 0.8879, 0.6648, 0.8854], ["O", 0.2, 0.1376, 0.6165], ["O", 0.6669, 0.3697, 0.7828], ["O", 0.5162, 0.5141, 0.7038], ["O", 0.4907, 0.768, 0.7677], ["Ti", 0.1234, 0.9208, 0.827], ["Hf", 0.9906, 0.8476, 0.7167], ["O", 0.1377, 0.5602, 0.8769], ["Ti", 0.9604, 0.1714, 0.6988], ["Hf", 0.1655, 0.9661, 0.6374], ["O", 0.1239, 0.1353, 0.9901], ["O", 0.4518, 0.2002, 0.554], ["O", 0.6885, 0.1187, 0.4802], ["O", 0.4549, 0.772, 0.8623], ["O", 0.2354, 0.0096, 0.5303], ["O", 0.0183, 0.1616, 0.5513], ["Ti", 0.6132, 0.1212, 0.9192], ["O", 0.0781, 0.7405, 0.8288], ["O", 0.9548, 0.3835, 0.5814], ["O", 0.1677, 0.286, 0.8899], ["Hf", 0.3133, 0.6274, 0.8643], ["O", 0.8788, 0.2331, 0.8195], ["Ti", 0.8298, 0.5004, 0.8909], ["O", 0.9663, 0.218, 0.6357], ["O", 0.1161, 0.1237, 0.4537], ["O", 0.0107, 0.3355, 0.9614], ["Hf", 0.6926, 0.8867, 0.6588], ["O", 0.8489, 0.3298, 0.6929], ["O", 0.063, 0.48, 0.6579], ["O", 0.3266, 0.7239, 0.7131], ["Hf", 0.8575, 0.0449, 0.8001], ["O", 0.605, 0.2192, 0.717], ["O", 0.2417, 0.2039, 0.8097], ["Hf", 0.3675, 0.8945, 0.7433], ["O", 0.4893, 0.0285, 0.8873], ["O", 0.618, 0.6204, 0.4609], ["O", 0.0594, 0.9235, 0.587], ["O", 0.7063, 0.4528, 0.8556], ["O", 0.7153, 0.7093, 0.8148], ["O", 0.2041, 0.9072, 0.7738], ["O", 0.5489, 0.9631, 0.7047], ["Ti", 0.7584, 0.637, 0.5903], ["Ti", 0.3767, 0.7911, 0.6509], ["O", 0.0343, 0.7198, 0.9571], ["Ti", 0.0595, 0.7296, 0.8984], ["O", 0.7634, 0.9087, 0.8375], ["O", 0.1129, 0.7867, 0.6664], ["O", 0.3302, 0.8909, 0.6036], ["O", 0.6003, 0.6006, 0.5895], ["Hf", 0.6751, 0.3868, 0.7113], ["Hf", 0.086, 0.5828, 0.7926], ["O", 0.2051, 0.3613, 0.5665], ["O", 0.2771, 0.6237, 0.8016], ["O", 0.2501, 0.4878, 0.7247], ["Hf", 0.369, 0.8923, 0.912], ["O", 0.2853, 0.9866, 0.9571], ["O", 0.5304, 0.2164, 0.9571], ["O", 0.2057, 0.5009, 0.9563], ["O", 0.4686, 0.8019, 0.956], ["Hf", 0.1707, 0.6113, 0.6822], ["O", 0.5468, 0.5649, 0.7997], ["Ti", 0.4993, 0.4185, 0.8272], ["O", 0.4506, 0.4705, 0.4941], ["Hf", 0.4047, 0.018, 0.5581], ["Hf", 0.4125, 0.5854, 0.7522], ["O", 0.7197, 0.2079, 0.8891], ["Hf", 0.5766, 0.8366, 0.8199], ["Ti", 0.9203, 0.4117, 0.6425], ["O", 0.8222, 0.8297, 0.6985], ["O", 0.4442, 0.4045, 0.5934], ["O", 0.9938, 0.9435, 0.4858], ["O", 0.0601, 0.6681, 0.7354], ["O", 0.814, 0.3251, 0.49], ["O", 0.4877, 0.1495, 0.6376], ["O", 0.6234, 0.6324, 0.9858], ["O", 0.3248, 0.6248, 0.6386], ["O", 0.8181, 0.5393, 0.6349], ["O", 0.8227, 0.5704, 0.5394], ["Ti", 0.7082, 0.2529, 0.8292], ["O", 0.5756, 0.9633, 0.5733], ["O", 0.7492, 0.5466, 0.7364], ["Ti", 0.0719, 0.002, 0.5358], ["O", 0.4157, 0.482, 0.873], ["O", 0.9602, 0.3982, 0.8791], ["O", 0.0246, 0.4783, 0.4928], ["O", 0.4857, 0.9804, 0.4975], ["O", 0.0887, 0.2398, 0.7241], ["O", 0.7625, 0.7919, 0.6094], ["Ti", 0.8757, 0.7689, 0.8321], ["Ti", 0.4915, 0.1207, 0.6971], ["O", 0.7761, 0.045, 0.6434], ["O", 0.1072, 0.3957, 0.795], ["O", 0.3776, 0.3743, 0.9915], ["O", 0.7006, 0.0252, 0.9561], ["O", 0.9433, 0.8738, 0.7831], ["O", 0.8727, 0.8782, 0.9876], ["O", 0.0418, 0.0095, 0.686], ["O", 0.0012, 0.8764, 0.8786], ["O", 0.7286, 0.8157, 0.4925], ["O", 0.2615, 0.9794, 0.8583], ["O", 0.3152, 0.9394, 0.6824], ["Hf", 0.2458, 0.3052, 0.7518], ["O", 0.0364, 0.0694, 0.8256], ["Ti", 0.7321, 0.5438, 0.7924], ["Ti", 0.8377, 0.1269, 0.5973], ["Ti", 0.5559, 0.2669, 0.6045], ["O", 0.4601, 0.9839, 0.7961], ["O", 0.5121, 0.2499, 0.8429], ["O", 0.3548, 0.1673, 0.7296], ["O", 0.6836, 0.11, 0.8047], ["Hf", 0.3607, 0.3534, 0.5335], ["O", 0.784, 0.4887, 0.9482], ["Hf", 0.4982, 0.5355, 0.6358], ["O", 0.9025, 0.5861, 0.8068], ["O", 0.3394, 0.8401, 0.4573], ["O", 0.8709, 0.0862, 0.7381]]}, "structure_after_r2scan": {"lattice_angstrom": [[10.88, 0.0, 0.0], [0.0, 10.88, 0.0], [0.0, 0.0, 30.694]], "sites_fractional": [["Si", 0.024, 0.0121, 0.4374], ["Si", 0.2246, 0.2241, 0.4382], ["Si", 0.0518, 0.5435, 0.4434], ["Si", 0.2502, 0.7455, 0.4295], ["Si", 0.4477, 0.9486, 0.4456], ["Si", 0.7505, 0.2336, 0.4514], ["Si", 0.5172, 0.5182, 0.4471], ["Si", 0.715, 0.735, 0.4472], ["Si", 0.127, 0.3808, 0.3985], ["Si", 0.3723, 0.1133, 0.4004], ["Si", 0.1225, 0.8746, 0.3913], ["Si", 0.3841, 0.6141, 0.3956], ["Si", 0.6247, 0.3657, 0.4061], ["Si", 0.8736, 0.1259, 0.4005], ["Si", 0.6125, 0.8706, 0.4005], ["Si", 0.8765, 0.631, 0.4065], ["Si", 0.9981, 0.2522, 0.3551], ["Si", 0.2515, 0.0006, 0.3517], ["Si", 0.9912, 0.7454, 0.3539], ["Si", 0.252, 0.497, 0.3528], ["Si", 0.5002, 0.2469, 0.3574], ["Si", 0.7454, 0.999, 0.3566], ["Si", 0.4994, 0.7481, 0.3527], ["Si", 0.7516, 0.4968, 0.3594], ["Si", 0.125, 0.125, 0.3101], ["Si", 0.375, 0.375, 0.3101], ["Si", 0.125, 0.625, 0.3101], ["Si", 0.375, 0.875, 0.3101], ["Si", 0.625, 0.125, 0.3101], ["Si", 0.875, 0.375, 0.3101], ["Si", 0.625, 0.625, 0.3101], ["Si", 0.875, 0.875, 0.3101], ["Si", 0.0, 0.0, 0.2658], ["Si", 0.25, 0.25, 0.2658], ["Si", 0.0, 0.5, 0.2658], ["Si", 0.25, 0.75, 0.2658], ["Si", 0.5, 0.0, 0.2658], ["Si", 0.75, 0.25, 0.2658], ["Si", 0.5, 0.5, 0.2658], ["Si", 0.75, 0.75, 0.2658], ["Si", 0.125, 0.375, 0.2215], ["Si", 0.375, 0.125, 0.2215], ["Si", 0.125, 0.875, 0.2215], ["Si", 0.375, 0.625, 0.2215], ["Si", 0.625, 0.375, 0.2215], ["Si", 0.875, 0.125, 0.2215], ["Si", 0.625, 0.875, 0.2215], ["Si", 0.875, 0.625, 0.2215], ["Si", 0.0, 0.25, 0.1772], ["Si", 0.25, 0.0, 0.1772], ["Si", 0.0, 0.75, 0.1772], ["Si", 0.25, 0.5, 0.1772], ["Si", 0.5, 0.25, 0.1772], ["Si", 0.75, 0.0, 0.1772], ["Si", 0.5, 0.75, 0.1772], ["Si", 0.75, 0.5, 0.1772], ["Si", 0.125, 0.125, 0.1329], ["Si", 0.375, 0.375, 0.1329], ["Si", 0.125, 0.625, 0.1329], ["Si", 0.375, 0.875, 0.1329], ["Si", 0.625, 0.125, 0.1329], ["Si", 0.875, 0.375, 0.1329], ["Si", 0.625, 0.625, 0.1329], ["Si", 0.875, 0.875, 0.1329], ["Si", 0.9971, 0.0037, 0.0877], ["Si", 0.2534, 0.2479, 0.0913], ["Si", 0.9978, 0.5028, 0.0884], ["Si", 0.2491, 0.7512, 0.087], ["Si", 0.5009, 0.9989, 0.0882], ["Si", 0.7498, 0.2522, 0.0869], ["Si", 0.4993, 0.5027, 0.0875], ["Si", 0.7505, 0.749, 0.0886], ["Si", 0.1316, 0.3767, 0.0496], ["Si", 0.3764, 0.1268, 0.0454], ["Si", 0.1243, 0.8798, 0.0432], ["Si", 0.3746, 0.6283, 0.0414], ["Si", 0.6292, 0.3818, 0.0421], ["Si", 0.8746, 0.1315, 0.0408], ["Si", 0.6261, 0.8741, 0.0441], ["Si", 0.8745, 0.6265, 0.0419], ["Si", 0.0305, 0.2434, 0.0033], ["Si", 0.2267, 0.0317, 0.0021], ["Si", 0.9773, 0.7767, 0.0003], ["Si", 0.2707, 0.4726, 0.0025], ["Si", 0.4803, 0.2734, 0.0031], ["Si", 0.7696, 0.9781, 0.0004], ["Si", 0.5209, 0.7349, 0.9986], ["Si", 0.7279, 0.5298, 0.996], ["O", 0.3922, 0.4047, 0.7798], ["Ti", 0.1019, 0.2574, 0.5861], ["Ti", 0.899, 0.4314, 0.523], ["O", 0.1547, 0.6509, 0.4556], ["Hf", 0.686, 0.975, 0.5188], ["Hf", 0.0661, 0.259, 0.8366], ["O", 0.283, 0.2731, 0.483], ["O", 0.5289, 0.7594, 0.6493], ["O", 0.8305, 0.0316, 0.554], ["Hf", 0.3911, 0.1086, 0.833], ["Ti", 0.1012, 0.4108, 0.9191], ["O", 0.7035, 0.2418, 0.5829], ["O", 0.2324, 0.7681, 0.9002], ["O", 0.6114, 0.3894, 0.6445], ["O", 0.8892, 0.6566, 0.8812], ["O", 0.1984, 0.1426, 0.6149], ["O", 0.6825, 0.371, 0.7787], ["O", 0.5099, 0.5166, 0.7013], ["O", 0.4933, 0.7661, 0.7656], ["Ti", 0.1278, 0.9196, 0.8248], ["Hf", 0.984, 0.8468, 0.712], ["O", 0.1365, 0.5636, 0.8769], ["Ti", 0.9623, 0.1756, 0.6959], ["Hf", 0.1625, 0.9719, 0.6347], ["O", 0.1242, 0.1341, 0.9879], ["O", 0.4505, 0.2051, 0.5525], ["O", 0.6904, 0.1195, 0.4785], ["O", 0.4547, 0.7708, 0.8607], ["O", 0.2466, 0.0082, 0.5264], ["O", 0.0398, 0.1714, 0.5424], ["Ti", 0.6132, 0.1204, 0.92], ["O", 0.0795, 0.7377, 0.8243], ["O", 0.9528, 0.3816, 0.5785], ["O", 0.169, 0.2881, 0.8895], ["Hf", 0.3117, 0.6284, 0.8644], ["O", 0.8823, 0.2303, 0.8207], ["Ti", 0.8262, 0.4965, 0.8908], ["O", 0.9607, 0.2146, 0.6316], ["O", 0.1186, 0.1236, 0.4516], ["O", 0.0085, 0.3304, 0.9605], ["Hf", 0.6849, 0.8857, 0.6526], ["O", 0.8486, 0.3355, 0.6887], ["O", 0.0641, 0.483, 0.654], ["O", 0.326, 0.725, 0.7114], ["Hf", 0.8612, 0.0464, 0.7977], ["O", 0.607, 0.2249, 0.7148], ["O", 0.2442, 0.2047, 0.8084], ["Hf", 0.3728, 0.8953, 0.7409], ["O", 0.487, 0.0329, 0.8874], ["O", 0.6202, 0.6229, 0.4599], ["O", 0.0622, 0.9314, 0.5833], ["O", 0.7062, 0.451, 0.8531], ["O", 0.7167, 0.7039, 0.8152], ["O", 0.2118, 0.9089, 0.7732], ["O", 0.5401, 0.9651, 0.703], ["Ti", 0.76, 0.6393, 0.5857], ["Ti", 0.3697, 0.7942, 0.6482], ["O", 0.0315, 0.7208, 0.9544], ["Ti", 0.0573, 0.7246, 0.8963], ["O", 0.7635, 0.9081, 0.8317], ["O", 0.1097, 0.7874, 0.6621], ["O", 0.329, 0.8957, 0.6018], ["O", 0.6021, 0.6039, 0.5868], ["Hf", 0.6765, 0.3923, 0.7082], ["Hf", 0.0922, 0.5824, 0.7872], ["O", 0.2052, 0.3687, 0.5648], ["O", 0.2799, 0.6252, 0.8015], ["O", 0.2367, 0.4963, 0.7272], ["Hf", 0.3685, 0.8927, 0.9119], ["O", 0.2851, 0.986, 0.9563], ["O", 0.5328, 0.2185, 0.957], ["O", 0.204, 0.501, 0.9559], ["O", 0.4663, 0.7976, 0.9544], ["Hf", 0.1685, 0.6147, 0.6798], ["O", 0.551, 0.5619, 0.7963], ["Ti", 0.5006, 0.4211, 0.8259], ["O", 0.4505, 0.4741, 0.4921], ["Hf", 0.4101, 0.021, 0.5563], ["Hf", 0.4122, 0.5871, 0.7511], ["O", 0.7139, 0.206, 0.8868], ["Hf", 0.5785, 0.8312, 0.8185], ["Ti", 0.9202, 0.4165, 0.6387], ["O", 0.8163, 0.8329, 0.6926], ["O", 0.4401, 0.4114, 0.5919], ["O", 0.9959, 0.9469, 0.4845], ["O", 0.0565, 0.6715, 0.7313], ["O", 0.8152, 0.3272, 0.487], ["O", 0.4818, 0.1543, 0.6367], ["O", 0.6226, 0.6316, 0.9832], ["O", 0.3214, 0.6271, 0.6363], ["O", 0.8197, 0.5451, 0.6314], ["O", 0.8205, 0.5718, 0.535], ["Ti", 0.7104, 0.253, 0.8272], ["O", 0.58, 0.9652, 0.5733], ["O", 0.7436, 0.5552, 0.7325], ["Ti", 0.0829, 0.0084, 0.5318], ["O", 0.4151, 0.4828, 0.8708], ["O", 0.9595, 0.4001, 0.8787], ["O", 0.0268, 0.4796, 0.491], ["O", 0.4917, 0.98, 0.4966], ["O", 0.092, 0.2446, 0.7198], ["O", 0.7634, 0.7962, 0.6041], ["Ti", 0.8814, 0.7679, 0.829], ["Ti", 0.4921, 0.1265, 0.6962], ["O", 0.7578, 0.0508, 0.6425], ["O", 0.1058, 0.3939, 0.7945], ["O", 0.3767, 0.3732, 0.9888], ["O", 0.7026, 0.0219, 0.9549], ["O", 0.9435, 0.8753, 0.7779], ["O", 0.8737, 0.8779, 0.9855], ["O", 0.0356, 0.0108, 0.6827], ["O", 0.9904, 0.869, 0.8723], ["O", 0.7344, 0.8178, 0.4915], ["O", 0.2621, 0.9804, 0.8569], ["O", 0.3075, 0.9383, 0.6808], ["Hf", 0.245, 0.3075, 0.752], ["O", 0.0419, 0.0685, 0.8225], ["Ti", 0.7377, 0.5437, 0.789], ["Ti", 0.8239, 0.1348, 0.5983], ["Ti", 0.5479, 0.2734, 0.6034], ["O", 0.4635, 0.9829, 0.7951], ["O", 0.5136, 0.2514, 0.837], ["O", 0.3555, 0.1722, 0.7279], ["O", 0.6882, 0.1134, 0.8004], ["Hf", 0.3599, 0.3584, 0.531], ["O", 0.7833, 0.4876, 0.948], ["Hf", 0.4974, 0.5422, 0.6334], ["O", 0.9077, 0.5881, 0.8001], ["O", 0.3431, 0.8413, 0.4558], ["O", 0.873, 0.0971, 0.7364]]}, "definitions": "The barrier for holes is the channel's valence edge less the insulator's, and that for electrons is the insulator's conduction edge less the channel's. By our own rule, the glass's valence edge passes over one filled level for every 20 anions, which in oxides usually puts it 0.2 to 0.7 eV under the highest, and with nitrogen can put it further. Its conduction edge passes over up to as many empty levels that are spread over fewer than ten atoms.", "notes_on_the_results": {"why_null": "Most of this design's stacks have no gap, so charge can cross their interfaces and pin the line-up. The mean barriers are left null, as are those of each stack with no gap."}, "run_times": ["r²SCAN and HSE06 on the channel's crystal in our DFT code (8 atoms): 26 s on 16 vCPUs (Intel Xeon).", "melt, quench and vibrations of the glass with PET-MAD, 6 runs (102 atoms): 2,140 to 2,190 s each on 4 vCPUs (AMD EPYC).", "r²SCAN relaxation of the glass in our DFT code, 6 runs (102 atoms): 198 to 529 s each on 16 vCPUs (AMD EPYC, Intel Xeon).", "levels of the glass in our DFT code, once with HSE06 and twice with dielectric-dependent PBE0, 6 runs (102 atoms): 435 to 1,007 s each on 16 vCPUs (AMD EPYC, Intel Xeon).", "melt and quench of the insulator on the channel with PET-MAD, 10 runs (218 atoms): 1,124 to 1,608 s each on 16 vCPUs (AMD EPYC).", "r²SCAN relaxation of the stack in our DFT code, 10 runs (218 atoms): 143 to 452 s each on 16 vCPUs (AMD EPYC)."]}